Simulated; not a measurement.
{"formula": "ZrMo2", "space_group": "Fd-3m", "property": "relaxed structure and ground state", "method": {"name": "optB88-vdW", "program": "VASP 6.6.1", "in_general": "The crystal is relaxed with density functional theory in VASP, a plane-wave PAW code, using optB88-vdW, a nonlocal van der Waals functional, with spin. DFT starts from a learned potential's guess (PET-MAD or PET-OMat) where that lies near the starting structure, and from the starting structure too where the guess goes far. A few collinear magnetic orders are tried wherever a moment survives, and the relaxation keeps the starting symmetry unless such an order lowers it. All this is at 0 K, for perfectly ordered crystals, without zero-point energy, spin–orbit coupling or a Hubbard U. VASP gives the energies, forces and stresses, and our own optimiser moves the atoms and the cell, with the stress corrected for the finite cutoff."}, "structure": {"origin_choice": 2, "cell": {"a": 7.599}, "sites": [["Zr", "8a", 0.125, 0.125, 0.125], ["Mo", "16d", 0.5, 0.5, 0.5]], "relaxed_in": "optB88-vdW", "starting_structure": "a measured one from the Crystallography Open Database", "before_relaxation": {"space_group": "Fd-3m", "origin_choice": 2, "cell": {"a": 7.587}, "sites": [["Zr", "8a", 0.125, 0.125, 0.125], ["Mo", "16d", 0.5, 0.5, 0.5]]}}, "values": {"volume_Å3_per_atom": 18.28, "density_g_per_cm3": 8.57, "formation_energy_eV_per_atom": -0.138, "band_gap_eV": 0.0, "magnetic_order": "none"}, "measured": ["Measured at an unlisted temperature: a = 7.587 Å (Rapp, Journal of the Less-Common Metals 21, 27, 1970; COD 1522745). The relaxed volume is 0.5% larger."], "notes_on_the_results": {"notes": ["Relaxed ZrMo₂: space group Fd-3m, 6 atoms in the primitive cell, 18.28 Å³ per atom, 8.57 g/cm³", "Neighbours: Zr has 12 Mo at 3.15 Å and 4 Zr at 3.29 Å. Mo has 6 Mo at 2.69 Å and 6 Zr at 3.15 Å [icosahedron].", "Formation energy: −0.138 eV per atom, from hcp Zr (space group P6_3/mmc) and bcc Mo (space group Im-3m).", "Magnetism: no moments. No lower state came from starting with parallel spins.", "Band gap (optB88-vdW): none, so it is a metal. The density of states at the Fermi level, averaged over about 0.1 eV, is 0.55 per eV per atom."]}, "run_times": {"this_calculation": ["VASP, optB88-vdW single point, 4 runs (6 atoms): from 31 s (4×4×4 k-mesh, spin-polarised, light settings) to 48 s (6×6×6 k-mesh, spin-polarised, light settings) on 16 vCPUs, summing to 2.5 min.", "The learned potential PET-OMat, finite-difference Hessian to precondition DFT's relaxation (6 atoms): 9 s on 4 vCPUs (AMD EPYC).", "VASP, optB88-vdW relaxation (6 atoms, 6×6×6 k-mesh, 3 steps): 69 s on 16 vCPUs (AMD EPYC).", "VASP, optB88-vdW single point with band energies (6 atoms, 432 k-points, bands at 45 k-points): 53 s on 16 vCPUs (AMD EPYC).", "Together these used 72 vCPU-minutes."]}}